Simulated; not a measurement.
{"formula": "RbC4O2N2H3S", "space_group": "C2/m", "property": "dielectric response", "method": {"name": "r²SCAN perturbation theory, at 0 K", "program": "dft"}, "notes": ["Harmonic stretches of bonds to H lie several per cent above the real ones.", "Any group that turns in the real crystal, and would add to the static permittivity, is held here in one orientation.", "The indices and the reflectance, at normal incidence, hold well below the gap and above the vibrations, and the polarisability is by Clausius and Mossotti's relation. A single permittivity is a mean over directions, and the single index and the reflectance follow from the mean electronic permittivity. The principal indices are listed lowest first, and the birefringence is their spread.", "Tensors have x along a and y in the plane of a and b, and a Born tensor is that of the atom at its site's listed position, with a row for each direction of the field. An element's sites are numbered in the structure's order.", "The listed frequencies are harmonic, at Γ and transverse, with each degenerate set given once. Stability away from Γ wasn't calculated.", "The remaining notes are on the crystal's structure and ground state.", "The gap in r²SCAN is typically 20 to 30% too narrow, by our tests."], "structure": {"cell": {"a": 7.691, "b": 11.765, "c": 7.581, "beta": 100.38}, "sites": [["Rb", "4g", 0, 0.2501, 0], ["C", "4i", 0.1763, 0, 0.7187], ["C", "4i", 0.2737, 0, 0.3825], ["C", "8j", 0.2075, 0.1032, 0.6396], ["O", "8j", 0.197, 0.2003, 0.7077], ["N", "8j", 0.2447, 0.4025, 0.5295], ["H", "4i", 0.1381, 0, 0.8487], ["H", "8j", 0.2258, 0.3268, 0.5931], ["S", "4i", 0.3151, 0, 0.1709]], "relaxed_in": "r²SCAN", "starting_structure": "a measured one from the Crystallography Open Database"}, "values": {"static_permittivity": 5.52, "electronic_permittivity": 2.98, "ionic_permittivity": 2.54, "refractive_index": 1.73, "principal_refractive_indices": [1.491, 1.807, 1.856], "birefringence": 0.365, "reflectance_below_the_gap": 0.071, "electronic_polarisability_Å3_per_formula_unit": 16.0, "static_permittivity_tensor": [[4.07, 0, -0.48], [0, 7.06, 0], [-0.48, 0, 5.42]], "electronic_permittivity_tensor": [[2.39, 0, -0.42], [0, 3.26, 0], [-0.42, 0, 3.28]], "born_charges_e": [{"site": "Rb", "mean": 1.35, "tensor": [[1.22, 0, -0.14], [0, 1.27, 0], [-0.01, 0, 1.55]]}, {"site": "C1", "mean": -1.06, "tensor": [[-0.54, 0, -0.09], [0, -2.1, 0], [-0.04, 0, -0.53]]}, {"site": "C2", "mean": 1.52, "tensor": [[0.54, 0, -0.94], [0, 1.38, 0], [-0.98, 0, 2.64]]}, {"site": "C3", "mean": 1.83, "tensor": [[0.61, -0.09, -0.49], [-0.02, 3.21, 0.47], [-0.62, 0.46, 1.67]]}, {"site": "O", "mean": -1.68, "tensor": [[-0.72, 0.13, 0.17], [0.11, -3.13, -0.58], [0.2, -0.56, -1.19]]}, {"site": "N", "mean": -1.3, "tensor": [[-0.53, 0.23, 0.6], [0.06, -1.56, -0.29], [0.7, -0.64, -1.8]]}, {"site": "H1", "mean": 0.16, "tensor": [[0.19, 0, 0.11], [0, 0.04, 0], [0.17, 0, 0.24]]}, {"site": "H2", "mean": 0.69, "tensor": [[0.3, 0.1, 0.01], [0.3, 1.52, -0.6], [-0.03, -0.19, 0.25]]}, {"site": "S", "mean": -1.05, "tensor": [[-0.74, 0, 0.48], [0, -0.68, 0], [0.36, 0, -1.73]]}], "infrared_active_frequencies_cm-1": [63, 66, 96, 96, 105, 115, 165, 218, 240, 290, 412, 493, 534, 609, 631, 641, 732, 733, 803, 945, 950, 954, 1005, 1015, 1212, 1253, 1329, 1402, 1456, 1503, 1578, 1639, 1650, 3074, 3122, 3221], "permittivity_that_each_adds": [0.78, 0.42, 0.45, 0.01, 0.11, 0.05, 0.06, 0.02, 0.01, 0.09, 0.0, 0.04, 0.12, 0.0, 0.0, 0.0, 0.0, 0.0, 0.03, 0.01, 0.01, 0.0, 0.0, 0.01, 0.05, 0.0, 0.03, 0.03, 0.01, 0.0, 0.02, 0.11, 0.02, 0.05, 0.0, 0.0], "other_optical_frequencies_cm-1": [41, 60, 77, 90, 106, 117, 122, 126, 164, 171, 220, 229, 291, 408, 469, 518, 609, 618, 647, 729, 730, 806, 905, 942, 952, 1015, 1015, 1220, 1254, 1328, 1376, 1455, 1502, 1575, 1654, 1677, 3064, 3079, 3221], "highest_polar_longitudinal_frequency_cm-1": 3222}, "ground_state": {"method": "r²SCAN", "program": "dft", "energy_above_hull_meV_per_atom": 78, "magnetic_order": "none"}, "notes_on_the_results": {"notes": ["Of the 2.54 that the ions add to the mean permittivity, 0.78 comes from the vibration at 63 cm⁻¹ (kinetic energy 60% Rb, 15% C and 13% O), 0.45 from that at 96 cm⁻¹ (51% Rb, 19% S, 12% C and 10% O) and 0.42 from that at 66 cm⁻¹ (52% Rb and 30% S). The polar vibrations' mean frequency, weighted by what each adds and taken over inverse squares, is 84 cm⁻¹.", "The lowest optical vibration's kinetic energy is 96% Rb, and the highest one's 92% H.", "The structure's symmetry forbids piezoelectricity."], "on_the_method": {"known_error": "In our tests against measurements, in r²SCAN, electronic permittivities of main-group and closed-shell compounds were typically 4% too high (65 crystals), and static ones under 20 were 4% off (85, mostly measured at room temperature), but no tested crystal was molecular or hydrogen-bonded."}}, "run_times": {"this_property": ["r²SCAN DFPT Γ-point phonons, permittivity and Born charges with their ground state (26 atoms, 30 k-points, further k-points of its own for the field's response): 56 s on 16 vCPUs (Intel Xeon)."]}}